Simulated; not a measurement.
{"material": "amorphous B₀.₈Dy₀.₂O₁.₅ on 4H-SiC", "family": "amorphous insulators on GaN and silicon carbide", "design": {"channel": "4H-SiC", "host": "B", "guest": "Dy", "share": 0.2, "nitrogen": 0}, "what": "one periodic stack of amorphous B₀.₈Dy₀.₂O₁.₅ and 4H-SiC(0001), with two interfaces", "formula": "Dy9B37C120H24O81Si120", "method": "Quenched from the melt with the learned potential PET-MAD, and partly relaxed in r²SCAN (our DFT code) with the channel's inner planes held. The barriers use this stack's line-up, HSE06 edges for the channel, and dielectric-dependent PBE0 edges for the vibrating glass. The channel is two mirrored halves, whose backs are capped with hydrogen and face each other across a gap.", "check_against_measurements": {"summary": "Barriers for holes were compared with 18 photoemission values from three groups, mostly of simple oxides on GaN. A change of insulator within one group's values was 0.63 eV off, against 1.03 eV for predicting no change, but among the metal oxides alone it was hardly better than predicting no change. Barriers for electrons failed the same check (1.6 eV off, no better than no change), and oxynitrides, the interface's own dipole and the other properties are unchecked.", "properties": {"barrier for holes": {"bar": "missed, with an error in a change of 0.63 eV, where 0.5 was allowed and predicting no change gives 1.03", "least_change_taken_as_resolved": "0.65 eV"}}, "failed": {"barrier for electrons": "an error in a change of 1.63 eV, against a bar of 0.50 and 1.60 for predicting no change"}}, "known_limit": "Against 12 measured cases on GaN and SiC, ten of this method's conduction edges were within about 0.8 eV, as often high as low. MgO's was about 3 eV too low, and that of an oxide of Al and Ti 1.5 eV too high. So a change in the barrier for electrons between insulators was no better than predicting none. Where our DFT code holds a lanthanide's 4f shell in the core, it uses pslibrary's PAW files with an added f projector. That projector was set by agreement with VASP, so a repeat in VASP isn't wholly independent.", "caveats": ["The learned potential treated Dy as Y. DFT has Dy with its 4f shell in the core, so the edges leave out any 4f levels.", "By our own rule, a cell is partly crystallised if its cations' strongest Bragg peak is over half a perfect crystal's. Glassy ones have 0.15 to 0.4 of it, and some lie between.", "The hybrid's gaps of these glasses can miss those of real films by about 2 eV either way. Silica's is 9.9 eV against a measured 8.9 (Afanas'ev and Stesmans, 2000), and MgO's barriers on GaN are 2.3 eV for holes and 0.1 for electrons, against a measured 1.2 and 2.8 (Supardan and colleagues, 2019)."], "quench_ps": 13.8, "partly_crystallised": false, "strongest_bragg_peak_of_the_cations": 0.277, "barriers_ev": {"electrons": 2.028, "holes": 3.35}, "r2scan_gap_at_one_k_point_ev": 3.06, "largest_force_left_ev_angstrom": 0.657, "structure_from_learned_potential": {"lattice_angstrom": [[9.228, 5.328, 0.0], [-9.228, 5.328, 0.0], [0.0, 0.0, 46.07]], "sites_fractional": [["Si", 0.0009, 0.5116, 0.5957], ["Si", 0.1642, 0.8302, 0.5955], ["Si", 0.9994, 0.9993, 0.5964], ["Si", 0.1676, 0.3334, 0.5942], ["Si", 0.3315, 0.665, 0.5936], ["Si", 0.3315, 0.1692, 0.5941], ["Si", 0.4955, 0.4976, 0.5941], ["Si", 0.6629, 0.8372, 0.5949], ["Si", 0.5009, 0.9971, 0.5948], ["Si", 0.6677, 0.3363, 0.5941], ["Si", 0.8252, 0.6598, 0.5942], ["Si", 0.8352, 0.1714, 0.5957], ["C", 0.1677, 0.6692, 0.5804], ["C", 0.3325, 0.0005, 0.5833], ["C", 0.1642, 0.1654, 0.5804], ["C", 0.3318, 0.4994, 0.58], ["C", 0.4972, 0.8322, 0.5801], ["C", 0.4997, 0.3333, 0.5805], ["C", 0.6619, 0.6682, 0.5821], ["C", 0.8333, 0.0023, 0.5821], ["C", 0.666, 0.1673, 0.5818], ["C", 0.8324, 0.4996, 0.5798], ["C", 0.9961, 0.8296, 0.5822], ["C", 0.0019, 0.3397, 0.5831], ["Si", 0.1665, 0.667, 0.54], ["Si", 0.3331, 0.0, 0.5408], ["Si", 0.1659, 0.1663, 0.54], ["Si", 0.3331, 0.4998, 0.5397], ["Si", 0.4996, 0.833, 0.5398], ["Si", 0.4999, 0.3333, 0.5399], ["Si", 0.6655, 0.6671, 0.5404], ["Si", 0.8336, 0.0007, 0.5408], ["Si", 0.6667, 0.1667, 0.5405], ["Si", 0.8336, 0.5, 0.5397], ["Si", 0.9992, 0.8325, 0.5408], ["Si", 0.0005, 0.3347, 0.5409], ["C", 0.1667, 0.5, 0.5266], ["C", 0.3333, 0.8333, 0.5266], ["C", 0.1667, 1.0, 0.5266], ["C", 0.3333, 0.3333, 0.5266], ["C", 0.5, 0.6667, 0.5266], ["C", 0.5, 0.1667, 0.5266], ["C", 0.6667, 0.5, 0.5266], ["C", 0.8333, 0.8333, 0.5266], ["C", 0.6667, 1.0, 0.5266], ["C", 0.8333, 0.3333, 0.5266], ["C", 0.0, 0.6667, 0.5266], ["C", 0.0, 0.1667, 0.5266], ["Si", 0.1667, 0.5, 0.4855], ["Si", 0.3333, 0.8333, 0.4855], ["Si", 0.1667, 1.0, 0.4855], ["Si", 0.3333, 0.3333, 0.4855], ["Si", 0.5, 0.6667, 0.4855], ["Si", 0.5, 0.1667, 0.4855], ["Si", 0.6667, 0.5, 0.4855], ["Si", 0.8333, 0.8333, 0.4855], ["Si", 0.6667, 1.0, 0.4855], ["Si", 0.8333, 0.3333, 0.4855], ["Si", 0.0, 0.6667, 0.4855], ["Si", 0.0, 0.1667, 0.4855], ["C", 0.1667, 0.6667, 0.4718], ["C", 0.3333, 0.0, 0.4718], ["C", 0.1667, 0.1667, 0.4718], ["C", 0.3333, 0.5, 0.4718], ["C", 0.5, 0.8333, 0.4718], ["C", 0.5, 0.3333, 0.4718], ["C", 0.6667, 0.6667, 0.4718], ["C", 0.8333, 0.0, 0.4718], ["C", 0.6667, 0.1667, 0.4718], ["C", 0.8333, 0.5, 0.4718], ["C", 0.0, 0.8333, 0.4718], ["C", 0.0, 0.3333, 0.4718], ["Si", 0.1667, 0.6667, 0.4309], ["Si", 0.3333, 0.0, 0.4309], ["Si", 0.1667, 0.1667, 0.4309], ["Si", 0.3333, 0.5, 0.4309], ["Si", 0.5, 0.8333, 0.4309], ["Si", 0.5, 0.3333, 0.4309], ["Si", 0.6667, 0.6667, 0.4309], ["Si", 0.8333, 0.0, 0.4309], ["Si", 0.6667, 0.1667, 0.4309], ["Si", 0.8333, 0.5, 0.4309], ["Si", 0.0, 0.8333, 0.4309], ["Si", 0.0, 0.3333, 0.4309], ["C", 1.0, 0.5, 0.4173], ["C", 0.1667, 0.8333, 0.4173], ["C", 0.0, 0.0, 0.4173], ["C", 0.1667, 0.3333, 0.4173], ["C", 0.3333, 0.6667, 0.4173], ["C", 0.3333, 0.1667, 0.4173], ["C", 0.5, 0.5, 0.4173], ["C", 0.6667, 0.8333, 0.4173], ["C", 0.5, 1.0, 0.4173], ["C", 0.6667, 0.3333, 0.4173], ["C", 0.8333, 0.6667, 0.4173], ["C", 0.8333, 0.1667, 0.4173], ["Si", 1.0, 0.5, 0.3762], ["Si", 0.1667, 0.8333, 0.3762], ["Si", 0.0, 0.0, 0.3762], ["Si", 0.1667, 0.3333, 0.3762], ["Si", 0.3333, 0.6667, 0.3762], ["Si", 0.3333, 0.1667, 0.3762], ["Si", 0.5, 0.5, 0.3762], ["Si", 0.6667, 0.8333, 0.3762], ["Si", 0.5, 1.0, 0.3762], ["Si", 0.6667, 0.3333, 0.3762], ["Si", 0.8333, 0.6667, 0.3762], ["Si", 0.8333, 0.1667, 0.3762], ["C", 0.1667, 0.6667, 0.3625], ["C", 0.3333, 0.0, 0.3625], ["C", 0.1667, 0.1667, 0.3625], ["C", 0.3333, 0.5, 0.3625], ["C", 0.5, 0.8333, 0.3625], ["C", 0.5, 0.3333, 0.3625], ["C", 0.6667, 0.6667, 0.3625], ["C", 0.8333, 0.0, 0.3625], ["C", 0.6667, 0.1667, 0.3625], ["C", 0.8333, 0.5, 0.3625], ["C", 0.0, 0.8333, 0.3625], ["C", 0.0, 0.3333, 0.3625], ["H", 0.1667, 0.6667, 0.3393], ["H", 0.3333, 0.0, 0.3393], ["H", 0.1667, 0.1667, 0.3393], ["H", 0.3333, 0.5, 0.3393], ["H", 0.5, 0.8333, 0.3393], ["H", 0.5, 0.3333, 0.3393], ["H", 0.6667, 0.6667, 0.3393], ["H", 0.8333, 0.0, 0.3393], ["H", 0.6667, 0.1667, 0.3393], ["H", 0.8333, 0.5, 0.3393], ["H", 0.0, 0.8333, 0.3393], ["H", 0.0, 0.3333, 0.3393], ["Si", 0.9939, 0.4899, 0.9982], ["Si", 0.1649, 0.8325, 0.0014], ["Si", 0.0032, 0.0033, 0.9996], ["Si", 0.1693, 0.3361, 0.9994], ["Si", 0.329, 0.6756, 0.9984], ["Si", 0.3375, 0.169, 0.0013], ["Si", 0.5019, 0.5095, 0.0002], ["Si", 0.6648, 0.8315, 0.0004], ["Si", 0.5024, 0.0091, 1.0], ["Si", 0.6629, 0.3339, 0.9999], ["Si", 0.8353, 0.6738, 0.997], ["Si", 0.8348, 0.1706, 0.0017], ["C", 0.16, 0.6621, 0.0132], ["C", 0.3334, 0.0006, 0.0145], ["C", 0.17, 0.1694, 0.0137], ["C", 0.3338, 0.5084, 0.0124], ["C", 0.4995, 0.8382, 0.0123], ["C", 0.4997, 0.3398, 0.0139], ["C", 0.6692, 0.6696, 0.0142], ["C", 0.8323, 0.9999, 0.0128], ["C", 0.6675, 0.1704, 0.0147], ["C", 0.8324, 0.5022, 0.0112], ["C", 0.0004, 0.8356, 0.0135], ["C", 0.0025, 0.3336, 0.0146], ["Si", 0.165, 0.6647, 0.0543], ["Si", 0.3333, 0.0001, 0.055], ["Si", 0.1672, 0.167, 0.0545], ["Si", 0.3332, 0.5019, 0.054], ["Si", 0.4997, 0.8341, 0.0541], ["Si", 0.5001, 0.335, 0.0547], ["Si", 0.6675, 0.667, 0.0546], ["Si", 0.8331, 0.9996, 0.0543], ["Si", 0.6667, 0.1673, 0.055], ["Si", 0.8334, 0.5007, 0.0535], ["Si", 0.9997, 0.8335, 0.0543], ["Si", 0.0008, 0.3339, 0.0549], ["C", 0.1667, 0.5, 0.0682], ["C", 0.3333, 0.8333, 0.0682], ["C", 0.1667, 1.0, 0.0682], ["C", 0.3333, 0.3333, 0.0682], ["C", 0.5, 0.6667, 0.0682], ["C", 0.5, 0.1667, 0.0682], ["C", 0.6667, 0.5, 0.0682], ["C", 0.8333, 0.8333, 0.0682], ["C", 0.6667, 1.0, 0.0682], ["C", 0.8333, 0.3333, 0.0682], ["C", 0.0, 0.6667, 0.0682], ["C", 0.0, 0.1667, 0.0682], ["Si", 0.1667, 0.5, 0.1093], ["Si", 0.3333, 0.8333, 0.1093], ["Si", 0.1667, 1.0, 0.1093], ["Si", 0.3333, 0.3333, 0.1093], ["Si", 0.5, 0.6667, 0.1093], ["Si", 0.5, 0.1667, 0.1093], ["Si", 0.6667, 0.5, 0.1093], ["Si", 0.8333, 0.8333, 0.1093], ["Si", 0.6667, 1.0, 0.1093], ["Si", 0.8333, 0.3333, 0.1093], ["Si", 0.0, 0.6667, 0.1093], ["Si", 0.0, 0.1667, 0.1093], ["C", 0.1667, 0.6667, 0.123], ["C", 0.3333, 0.0, 0.123], ["C", 0.1667, 0.1667, 0.123], ["C", 0.3333, 0.5, 0.123], ["C", 0.5, 0.8333, 0.123], ["C", 0.5, 0.3333, 0.123], ["C", 0.6667, 0.6667, 0.123], ["C", 0.8333, 0.0, 0.123], ["C", 0.6667, 0.1667, 0.123], ["C", 0.8333, 0.5, 0.123], ["C", 0.0, 0.8333, 0.123], ["C", 0.0, 0.3333, 0.123], ["Si", 0.1667, 0.6667, 0.164], ["Si", 0.3333, 0.0, 0.164], ["Si", 0.1667, 0.1667, 0.164], ["Si", 0.3333, 0.5, 0.164], ["Si", 0.5, 0.8333, 0.164], ["Si", 0.5, 0.3333, 0.164], ["Si", 0.6667, 0.6667, 0.164], ["Si", 0.8333, 0.0, 0.164], ["Si", 0.6667, 0.1667, 0.164], ["Si", 0.8333, 0.5, 0.164], ["Si", 0.0, 0.8333, 0.164], ["Si", 0.0, 0.3333, 0.164], ["C", 1.0, 0.5, 0.1775], ["C", 0.1667, 0.8333, 0.1775], ["C", 0.0, 0.0, 0.1775], ["C", 0.1667, 0.3333, 0.1775], ["C", 0.3333, 0.6667, 0.1775], ["C", 0.3333, 0.1667, 0.1775], ["C", 0.5, 0.5, 0.1775], ["C", 0.6667, 0.8333, 0.1775], ["C", 0.5, 1.0, 0.1775], ["C", 0.6667, 0.3333, 0.1775], ["C", 0.8333, 0.6667, 0.1775], ["C", 0.8333, 0.1667, 0.1775], ["Si", 1.0, 0.5, 0.2186], ["Si", 0.1667, 0.8333, 0.2186], ["Si", 0.0, 0.0, 0.2186], ["Si", 0.1667, 0.3333, 0.2186], ["Si", 0.3333, 0.6667, 0.2186], ["Si", 0.3333, 0.1667, 0.2186], ["Si", 0.5, 0.5, 0.2186], ["Si", 0.6667, 0.8333, 0.2186], ["Si", 0.5, 1.0, 0.2186], ["Si", 0.6667, 0.3333, 0.2186], ["Si", 0.8333, 0.6667, 0.2186], ["Si", 0.8333, 0.1667, 0.2186], ["C", 0.1667, 0.6667, 0.2323], ["C", 0.3333, 0.0, 0.2323], ["C", 0.1667, 0.1667, 0.2323], ["C", 0.3333, 0.5, 0.2323], ["C", 0.5, 0.8333, 0.2323], ["C", 0.5, 0.3333, 0.2323], ["C", 0.6667, 0.6667, 0.2323], ["C", 0.8333, 0.0, 0.2323], ["C", 0.6667, 0.1667, 0.2323], ["C", 0.8333, 0.5, 0.2323], ["C", 0.0, 0.8333, 0.2323], ["C", 0.0, 0.3333, 0.2323], ["H", 0.1667, 0.6667, 0.2555], ["H", 0.3333, 0.0, 0.2555], ["H", 0.1667, 0.1667, 0.2555], ["H", 0.3333, 0.5, 0.2555], ["H", 0.5, 0.8333, 0.2555], ["H", 0.5, 0.3333, 0.2555], ["H", 0.6667, 0.6667, 0.2555], ["H", 0.8333, 0.0, 0.2555], ["H", 0.6667, 0.1667, 0.2555], ["H", 0.8333, 0.5, 0.2555], ["H", 0.0, 0.8333, 0.2555], ["H", 0.0, 0.3333, 0.2555], ["B", 0.7481, 0.4904, 0.6431], ["O", 0.84, 0.1082, 0.7323], ["Dy", 0.6422, 0.4221, 0.7574], ["O", 0.2912, 0.3786, 0.8655], ["Dy", 0.1361, 0.9779, 0.6648], ["O", 0.7279, 0.8641, 0.7156], ["O", 0.9394, 0.9165, 0.7672], ["O", 0.8835, 0.6705, 0.7723], ["O", 0.6061, 0.6769, 0.9211], ["O", 0.8476, 0.4538, 0.8649], ["O", 0.9269, 0.2842, 0.9215], ["O", 0.0116, 0.9996, 0.6309], ["B", 0.7224, 0.3431, 0.8781], ["O", 0.1321, 0.946, 0.9168], ["O", 0.8664, 0.5283, 0.7324], ["B", 0.8919, 0.1396, 0.9143], ["B", 0.7183, 0.9806, 0.7256], ["B", 0.3344, 0.2727, 0.7841], ["O", 0.1799, 0.6556, 0.6669], ["B", 0.5847, 0.6711, 0.9509], ["O", 0.3162, 0.1738, 0.8563], ["O", 0.3158, 0.1217, 0.6919], ["O", 0.5587, 0.7651, 0.7993], ["O", 0.6851, 0.2067, 0.8759], ["O", 0.1005, 0.3509, 0.7357], ["B", 0.1099, 0.6374, 0.8308], ["O", 0.0023, 0.5541, 0.6299], ["B", 0.2339, 0.9173, 0.9085], ["O", 0.3348, 0.8683, 0.7364], ["O", 0.5991, 0.6689, 0.8697], ["O", 0.3352, 0.5631, 0.6747], ["O", 0.8388, 0.1112, 0.8395], ["B", 0.5124, 0.2866, 0.9066], ["B", 0.8385, 0.8512, 0.7031], ["O", 0.1759, 0.8255, 0.966], ["O", 0.588, 0.5942, 0.7664], ["B", 0.0265, 0.8228, 0.834], ["O", 0.2457, 0.2673, 0.7161], ["O", 0.8427, 0.1879, 0.9667], ["O", 0.2098, 0.253, 0.7776], ["B", 0.2548, 0.027, 0.861], ["O", 0.6511, 0.8554, 0.6303], ["O", 0.0017, 0.6831, 0.8439], ["O", 0.3264, 0.1974, 0.6302], ["B", 0.9224, 0.8083, 0.7837], ["O", 0.3834, 0.2926, 0.9024], ["O", 0.7636, 0.2946, 0.7671], ["B", 0.9463, 0.6541, 0.747], ["O", 0.459, 0.296, 0.7897], ["O", 0.3083, 0.9721, 0.8816], ["O", 0.8674, 0.2718, 0.6791], ["B", 0.3315, 0.2831, 0.8739], ["O", 0.1763, 0.3325, 0.9647], ["B", 0.8617, 0.6485, 0.6795], ["O", 0.6502, 0.8056, 0.9643], ["O", 0.8366, 0.6967, 0.9625], ["B", 0.0844, 0.6786, 0.649], ["O", 0.3307, 0.6563, 0.6285], ["B", 0.575, 0.6811, 0.7826], ["B", 0.2028, 0.7521, 0.7444], ["B", 0.5543, 0.7037, 0.8959], ["O", 0.6308, 0.3846, 0.8921], ["O", 0.6738, 0.1386, 0.809], ["O", 0.8429, 0.1865, 0.6306], ["O", 0.003, 0.113, 0.9095], ["B", 0.2271, 0.3824, 0.8393], ["O", 0.5027, 0.175, 0.9233], ["B", 0.3639, 0.2331, 0.71], ["O", 0.6304, 0.3037, 0.9653], ["O", 0.8465, 0.7625, 0.8846], ["O", 0.4616, 0.458, 0.6293], ["O", 0.4352, 0.7608, 0.7061], ["B", 0.7349, 0.6779, 0.868], ["O", 0.0018, 0.7237, 0.6694], ["B", 0.2659, 0.7926, 0.951], ["Dy", 0.0365, 0.099, 0.7403], ["Dy", 0.1511, 0.458, 0.7841], ["O", 0.364, 0.17, 0.9655], ["O", 0.6889, 0.0296, 0.6669], ["O", 0.1893, 0.6342, 0.7577], ["Dy", 0.889, 0.3339, 0.7221], ["O", 0.0899, 0.2726, 0.8327], ["O", 0.2025, 0.3328, 0.6296], ["B", 0.3309, 0.3319, 0.6324], ["O", 0.5186, 0.985, 0.63], ["B", 0.695, 0.0723, 0.8332], ["O", 0.7557, 0.0222, 0.9137], ["O", 0.4878, 0.3089, 0.7249], ["B", 0.9498, 0.209, 0.8234], ["O", 0.5882, 0.9725, 0.7318], ["O", 0.7446, 0.5916, 0.8465], ["O", 0.923, 0.2455, 0.7954], ["B", 0.3728, 0.6171, 0.7022], ["O", 0.1651, 0.8204, 0.6313], ["O", 0.1416, 0.9448, 0.8434], ["B", 0.5047, 0.1735, 0.9554], ["O", 0.9403, 0.8266, 0.8135], ["O", 0.3473, 0.523, 0.7247], ["B", 0.919, 0.3123, 0.9501], ["B", 0.8582, 0.5707, 0.8521], ["O", 0.3027, 0.4964, 0.8215], ["O", 0.7878, 0.6201, 0.6286], ["B", 0.6166, 0.9521, 0.6428], ["B", 0.2797, 0.6253, 0.6562], ["O", 0.9772, 0.9642, 0.6998], ["Dy", 0.8834, 0.863, 0.9274], ["O", 0.8003, 0.7118, 0.6954], ["O", 0.0127, 0.0117, 0.9647], ["O", 0.5007, 0.0394, 0.9647], ["Dy", 0.1887, 0.1796, 0.937], ["O", 0.2458, 0.729, 0.8371], ["O", 0.5115, 0.5401, 0.9644], ["O", 0.6808, 0.3578, 0.6296], ["O", 0.4671, 0.7585, 0.8924], ["O", 0.2966, 0.8457, 0.9227], ["B", 0.4514, 0.8645, 0.7255], ["B", 0.2346, 0.3846, 0.7244], ["Dy", 0.5565, 0.0034, 0.8982], ["O", 0.3236, 0.7124, 0.9628], ["O", 0.774, 0.5038, 0.6721], ["O", 0.0415, 0.5216, 0.8145], ["O", 0.9776, 0.4498, 0.9628], ["B", 0.8019, 0.1674, 0.6596], ["B", 0.7799, 0.2251, 0.7898], ["O", 0.0811, 0.7644, 0.7387], ["Dy", 0.4455, 0.7309, 0.8421], ["O", 0.5846, 0.9642, 0.848]]}, "structure_after_r2scan": {"lattice_angstrom": [[9.228, 5.328, 0.0], [-9.228, 5.328, 0.0], [0.0, 0.0, 46.07]], "sites_fractional": [["Si", 0.002, 0.5092, 0.5954], ["Si", 0.165, 0.8285, 0.5951], ["Si", 0.0003, 0.9977, 0.5965], ["Si", 0.168, 0.3322, 0.5944], ["Si", 0.3331, 0.664, 0.5932], ["Si", 0.3321, 0.168, 0.5941], ["Si", 0.496, 0.4965, 0.5941], ["Si", 0.6635, 0.8358, 0.5948], ["Si", 0.5014, 0.9961, 0.5948], ["Si", 0.668, 0.3345, 0.5938], ["Si", 0.8259, 0.6584, 0.5944], ["Si", 0.8352, 0.1694, 0.5962], ["C", 0.1687, 0.6676, 0.5804], ["C", 0.3331, 0.9996, 0.5834], ["C", 0.1646, 0.1644, 0.5806], ["C", 0.3322, 0.4982, 0.58], ["C", 0.4979, 0.8315, 0.58], ["C", 0.5004, 0.3321, 0.5805], ["C", 0.6629, 0.6671, 0.5823], ["C", 0.8342, 0.0013, 0.5823], ["C", 0.6666, 0.166, 0.5819], ["C", 0.8334, 0.4986, 0.5799], ["C", 0.9966, 0.8282, 0.5824], ["C", 0.0018, 0.3375, 0.5834], ["Si", 0.1666, 0.6666, 0.5399], ["Si", 0.3332, 1.0, 0.5407], ["Si", 0.1659, 0.1661, 0.5401], ["Si", 0.3331, 0.4995, 0.5397], ["Si", 0.4997, 0.833, 0.5398], ["Si", 0.4999, 0.333, 0.5399], ["Si", 0.6655, 0.6668, 0.5405], ["Si", 0.8338, 0.0005, 0.5409], ["Si", 0.6668, 0.1664, 0.5405], ["Si", 0.8338, 0.4998, 0.5398], ["Si", 0.9991, 0.832, 0.5408], ["Si", 0.0005, 0.3343, 0.5409], ["C", 0.1667, 0.5, 0.5266], ["C", 0.3333, 0.8333, 0.5266], ["C", 0.1667, 1.0, 0.5266], ["C", 0.3333, 0.3333, 0.5266], ["C", 0.5, 0.6667, 0.5266], ["C", 0.5, 0.1667, 0.5266], ["C", 0.6667, 0.5, 0.5266], ["C", 0.8333, 0.8333, 0.5266], ["C", 0.6667, 1.0, 0.5266], ["C", 0.8333, 0.3333, 0.5266], ["C", 0.0, 0.6667, 0.5266], ["C", 0.0, 0.1667, 0.5266], ["Si", 0.1667, 0.5, 0.4855], ["Si", 0.3333, 0.8333, 0.4855], ["Si", 0.1667, 1.0, 0.4855], ["Si", 0.3333, 0.3333, 0.4855], ["Si", 0.5, 0.6667, 0.4855], ["Si", 0.5, 0.1667, 0.4855], ["Si", 0.6667, 0.5, 0.4855], ["Si", 0.8333, 0.8333, 0.4855], ["Si", 0.6667, 1.0, 0.4855], ["Si", 0.8333, 0.3333, 0.4855], ["Si", 0.0, 0.6667, 0.4855], ["Si", 0.0, 0.1667, 0.4855], ["C", 0.1667, 0.6667, 0.4718], ["C", 0.3333, 0.0, 0.4718], ["C", 0.1667, 0.1667, 0.4718], ["C", 0.3333, 0.5, 0.4718], ["C", 0.5, 0.8333, 0.4718], ["C", 0.5, 0.3333, 0.4718], ["C", 0.6667, 0.6667, 0.4718], ["C", 0.8333, 0.0, 0.4718], ["C", 0.6667, 0.1667, 0.4718], ["C", 0.8333, 0.5, 0.4718], ["C", 0.0, 0.8333, 0.4718], ["C", 0.0, 0.3333, 0.4718], ["Si", 0.1667, 0.6667, 0.4309], ["Si", 0.3333, 0.0, 0.4309], ["Si", 0.1667, 0.1667, 0.4309], ["Si", 0.3333, 0.5, 0.4309], ["Si", 0.5, 0.8333, 0.4309], ["Si", 0.5, 0.3333, 0.4309], ["Si", 0.6667, 0.6667, 0.4309], ["Si", 0.8333, 0.0, 0.4309], ["Si", 0.6667, 0.1667, 0.4309], ["Si", 0.8333, 0.5, 0.4309], ["Si", 0.0, 0.8333, 0.4309], ["Si", 0.0, 0.3333, 0.4309], ["C", 1.0, 0.5, 0.4173], ["C", 0.1667, 0.8333, 0.4173], ["C", 0.0, 0.0, 0.4173], ["C", 0.1667, 0.3333, 0.4173], ["C", 0.3333, 0.6667, 0.4173], ["C", 0.3333, 0.1667, 0.4173], ["C", 0.5, 0.5, 0.4173], ["C", 0.6667, 0.8333, 0.4173], ["C", 0.5, 1.0, 0.4173], ["C", 0.6667, 0.3333, 0.4173], ["C", 0.8333, 0.6667, 0.4173], ["C", 0.8333, 0.1667, 0.4173], ["Si", 1.0, 0.5, 0.3762], ["Si", 0.1667, 0.8333, 0.3762], ["Si", 0.0, 0.0, 0.3762], ["Si", 0.1667, 0.3333, 0.3762], ["Si", 0.3333, 0.6667, 0.3762], ["Si", 0.3333, 0.1667, 0.3762], ["Si", 0.5, 0.5, 0.3762], ["Si", 0.6667, 0.8333, 0.3762], ["Si", 0.5, 1.0, 0.3762], ["Si", 0.6667, 0.3333, 0.3762], ["Si", 0.8333, 0.6667, 0.3762], ["Si", 0.8333, 0.1667, 0.3762], ["C", 0.1667, 0.6667, 0.3625], ["C", 0.3333, 0.0, 0.3625], ["C", 0.1667, 0.1667, 0.3625], ["C", 0.3333, 0.5, 0.3625], ["C", 0.5, 0.8333, 0.3625], ["C", 0.5, 0.3333, 0.3625], ["C", 0.6667, 0.6667, 0.3625], ["C", 0.8333, 0.0, 0.3625], ["C", 0.6667, 0.1667, 0.3625], ["C", 0.8333, 0.5, 0.3625], ["C", 0.0, 0.8333, 0.3625], ["C", 0.0, 0.3333, 0.3625], ["H", 0.1667, 0.6667, 0.3393], ["H", 0.3333, 0.0, 0.3393], ["H", 0.1667, 0.1667, 0.3393], ["H", 0.3333, 0.5, 0.3393], ["H", 0.5, 0.8333, 0.3393], ["H", 0.5, 0.3333, 0.3393], ["H", 0.6667, 0.6667, 0.3393], ["H", 0.8333, 0.0, 0.3393], ["H", 0.6667, 0.1667, 0.3393], ["H", 0.8333, 0.5, 0.3393], ["H", 0.0, 0.8333, 0.3393], ["H", 0.0, 0.3333, 0.3393], ["Si", 0.9939, 0.4884, 0.9985], ["Si", 0.1651, 0.8303, 0.0017], ["Si", 0.003, 0.0007, 0.9999], ["Si", 0.169, 0.3341, 0.9995], ["Si", 0.3291, 0.6722, 0.999], ["Si", 0.3382, 0.166, 0.0011], ["Si", 0.5018, 0.5065, 0.0004], ["Si", 0.6649, 0.8293, 0.0005], ["Si", 0.5025, 0.005, 0.0008], ["Si", 0.663, 0.3308, 0.0], ["Si", 0.8352, 0.6712, 0.9974], ["Si", 0.8347, 0.1686, 0.0018], ["C", 0.16, 0.66, 0.0134], ["C", 0.3333, 0.9982, 0.0146], ["C", 0.1704, 0.1674, 0.0133], ["C", 0.3337, 0.5055, 0.0124], ["C", 0.4999, 0.8352, 0.0126], ["C", 0.4999, 0.3374, 0.0137], ["C", 0.669, 0.6674, 0.0143], ["C", 0.8324, 0.9982, 0.0127], ["C", 0.6679, 0.1681, 0.0148], ["C", 0.8321, 0.5, 0.0111], ["C", 0.0006, 0.8335, 0.0135], ["C", 0.0025, 0.332, 0.0146], ["Si", 0.1648, 0.6641, 0.0544], ["Si", 0.3331, 0.9997, 0.0551], ["Si", 0.1675, 0.1666, 0.0545], ["Si", 0.3331, 0.5014, 0.0541], ["Si", 0.4999, 0.8336, 0.0543], ["Si", 0.5, 0.3346, 0.0547], ["Si", 0.6675, 0.6666, 0.0547], ["Si", 0.833, 0.9992, 0.0544], ["Si", 0.6668, 0.167, 0.0551], ["Si", 0.8331, 0.5002, 0.0536], ["Si", 0.9998, 0.833, 0.0544], ["Si", 0.0009, 0.3337, 0.0549], ["C", 0.1667, 0.5, 0.0682], ["C", 0.3333, 0.8333, 0.0682], ["C", 0.1667, 1.0, 0.0682], ["C", 0.3333, 0.3333, 0.0682], ["C", 0.5, 0.6667, 0.0682], ["C", 0.5, 0.1667, 0.0682], ["C", 0.6667, 0.5, 0.0682], ["C", 0.8333, 0.8333, 0.0682], ["C", 0.6667, 1.0, 0.0682], ["C", 0.8333, 0.3333, 0.0682], ["C", 0.0, 0.6667, 0.0682], ["C", 0.0, 0.1667, 0.0682], ["Si", 0.1667, 0.5, 0.1093], ["Si", 0.3333, 0.8333, 0.1093], ["Si", 0.1667, 1.0, 0.1093], ["Si", 0.3333, 0.3333, 0.1093], ["Si", 0.5, 0.6667, 0.1093], ["Si", 0.5, 0.1667, 0.1093], ["Si", 0.6667, 0.5, 0.1093], ["Si", 0.8333, 0.8333, 0.1093], ["Si", 0.6667, 1.0, 0.1093], ["Si", 0.8333, 0.3333, 0.1093], ["Si", 0.0, 0.6667, 0.1093], ["Si", 0.0, 0.1667, 0.1093], ["C", 0.1667, 0.6667, 0.123], ["C", 0.3333, 0.0, 0.123], ["C", 0.1667, 0.1667, 0.123], ["C", 0.3333, 0.5, 0.123], ["C", 0.5, 0.8333, 0.123], ["C", 0.5, 0.3333, 0.123], ["C", 0.6667, 0.6667, 0.123], ["C", 0.8333, 0.0, 0.123], ["C", 0.6667, 0.1667, 0.123], ["C", 0.8333, 0.5, 0.123], ["C", 0.0, 0.8333, 0.123], ["C", 0.0, 0.3333, 0.123], ["Si", 0.1667, 0.6667, 0.164], ["Si", 0.3333, 0.0, 0.164], ["Si", 0.1667, 0.1667, 0.164], ["Si", 0.3333, 0.5, 0.164], ["Si", 0.5, 0.8333, 0.164], ["Si", 0.5, 0.3333, 0.164], ["Si", 0.6667, 0.6667, 0.164], ["Si", 0.8333, 0.0, 0.164], ["Si", 0.6667, 0.1667, 0.164], ["Si", 0.8333, 0.5, 0.164], ["Si", 0.0, 0.8333, 0.164], ["Si", 0.0, 0.3333, 0.164], ["C", 1.0, 0.5, 0.1775], ["C", 0.1667, 0.8333, 0.1775], ["C", 0.0, 0.0, 0.1775], ["C", 0.1667, 0.3333, 0.1775], ["C", 0.3333, 0.6667, 0.1775], ["C", 0.3333, 0.1667, 0.1775], ["C", 0.5, 0.5, 0.1775], ["C", 0.6667, 0.8333, 0.1775], ["C", 0.5, 1.0, 0.1775], ["C", 0.6667, 0.3333, 0.1775], ["C", 0.8333, 0.6667, 0.1775], ["C", 0.8333, 0.1667, 0.1775], ["Si", 1.0, 0.5, 0.2186], ["Si", 0.1667, 0.8333, 0.2186], ["Si", 0.0, 0.0, 0.2186], ["Si", 0.1667, 0.3333, 0.2186], ["Si", 0.3333, 0.6667, 0.2186], ["Si", 0.3333, 0.1667, 0.2186], ["Si", 0.5, 0.5, 0.2186], ["Si", 0.6667, 0.8333, 0.2186], ["Si", 0.5, 1.0, 0.2186], ["Si", 0.6667, 0.3333, 0.2186], ["Si", 0.8333, 0.6667, 0.2186], ["Si", 0.8333, 0.1667, 0.2186], ["C", 0.1667, 0.6667, 0.2323], ["C", 0.3333, 0.0, 0.2323], ["C", 0.1667, 0.1667, 0.2323], ["C", 0.3333, 0.5, 0.2323], ["C", 0.5, 0.8333, 0.2323], ["C", 0.5, 0.3333, 0.2323], ["C", 0.6667, 0.6667, 0.2323], ["C", 0.8333, 0.0, 0.2323], ["C", 0.6667, 0.1667, 0.2323], ["C", 0.8333, 0.5, 0.2323], ["C", 0.0, 0.8333, 0.2323], ["C", 0.0, 0.3333, 0.2323], ["H", 0.1667, 0.6667, 0.2555], ["H", 0.3333, 0.0, 0.2555], ["H", 0.1667, 0.1667, 0.2555], ["H", 0.3333, 0.5, 0.2555], ["H", 0.5, 0.8333, 0.2555], ["H", 0.5, 0.3333, 0.2555], ["H", 0.6667, 0.6667, 0.2555], ["H", 0.8333, 0.0, 0.2555], ["H", 0.6667, 0.1667, 0.2555], ["H", 0.8333, 0.5, 0.2555], ["H", 0.0, 0.8333, 0.2555], ["H", 0.0, 0.3333, 0.2555], ["B", 0.7519, 0.4861, 0.6429], ["O", 0.8621, 0.0875, 0.7363], ["Dy", 0.6584, 0.4036, 0.7569], ["O", 0.2909, 0.3638, 0.8689], ["Dy", 0.1417, 0.9709, 0.6635], ["O", 0.7417, 0.8447, 0.719], ["O", 0.9627, 0.8934, 0.7662], ["O", 0.8886, 0.6437, 0.7719], ["O", 0.6181, 0.6723, 0.9214], ["O", 0.8405, 0.4239, 0.8605], ["O", 0.9241, 0.2816, 0.9214], ["O", 0.0139, 0.9964, 0.6311], ["B", 0.7135, 0.3207, 0.8733], ["O", 0.1327, 0.94, 0.9167], ["O", 0.8895, 0.5036, 0.7334], ["B", 0.8905, 0.1367, 0.9146], ["B", 0.7374, 0.9618, 0.73], ["B", 0.352, 0.2488, 0.7853], ["O", 0.189, 0.6559, 0.6665], ["B", 0.5913, 0.6668, 0.9513], ["O", 0.3127, 0.161, 0.8563], ["O", 0.3218, 0.1031, 0.6926], ["O", 0.5804, 0.7503, 0.7998], ["O", 0.6574, 0.1778, 0.8689], ["O", 0.1203, 0.335, 0.7378], ["B", 0.1214, 0.6206, 0.8323], ["O", 0.0067, 0.5501, 0.63], ["B", 0.2335, 0.9095, 0.9088], ["O", 0.359, 0.8512, 0.7449], ["O", 0.6078, 0.6582, 0.87], ["O", 0.349, 0.5693, 0.6745], ["O", 0.8529, 0.1466, 0.8491], ["B", 0.5173, 0.2682, 0.9063], ["B", 0.8518, 0.8325, 0.7061], ["O", 0.176, 0.8213, 0.9662], ["O", 0.5884, 0.5627, 0.7683], ["B", 0.0335, 0.8029, 0.8342], ["O", 0.2688, 0.2573, 0.718], ["O", 0.844, 0.1864, 0.9667], ["O", 0.2262, 0.2287, 0.7798], ["B", 0.257, 0.0146, 0.8606], ["O", 0.6515, 0.8533, 0.6302], ["O", 0.0081, 0.6645, 0.8452], ["O", 0.327, 0.1954, 0.6306], ["B", 0.9349, 0.7836, 0.7832], ["O", 0.389, 0.2747, 0.9031], ["O", 0.7688, 0.2728, 0.7697], ["B", 0.9644, 0.6272, 0.7487], ["O", 0.4777, 0.2719, 0.7892], ["O", 0.3095, 0.9631, 0.882], ["O", 0.8772, 0.2533, 0.6812], ["B", 0.3332, 0.2675, 0.8753], ["O", 0.1747, 0.3297, 0.9646], ["B", 0.8713, 0.6357, 0.6808], ["O", 0.6507, 0.8016, 0.9643], ["O", 0.8357, 0.693, 0.9627], ["B", 0.0903, 0.6746, 0.6486], ["O", 0.3382, 0.6562, 0.6282], ["B", 0.5854, 0.6577, 0.7838], ["B", 0.2274, 0.7287, 0.7509], ["B", 0.5604, 0.6897, 0.8961], ["O", 0.6342, 0.3627, 0.8905], ["O", 0.6812, 0.1504, 0.8159], ["O", 0.8414, 0.1827, 0.6313], ["O", 0.001, 0.1079, 0.911], ["B", 0.237, 0.3727, 0.8421], ["O", 0.5121, 0.1617, 0.9233], ["B", 0.3809, 0.2173, 0.71], ["O", 0.6303, 0.2967, 0.9653], ["O", 0.8569, 0.7579, 0.8841], ["O", 0.4625, 0.4559, 0.6293], ["O", 0.4466, 0.7557, 0.7088], ["B", 0.745, 0.6699, 0.8681], ["O", 0.0081, 0.717, 0.6697], ["B", 0.2653, 0.7861, 0.9517], ["Dy", 0.0612, 0.0811, 0.7408], ["Dy", 0.1568, 0.4236, 0.788], ["O", 0.3655, 0.1638, 0.965], ["O", 0.6866, 0.022, 0.6673], ["O", 0.218, 0.6126, 0.764], ["Dy", 0.903, 0.3063, 0.7244], ["O", 0.1006, 0.2689, 0.8331], ["O", 0.2037, 0.332, 0.6299], ["B", 0.3319, 0.3308, 0.6327], ["O", 0.5181, 0.9828, 0.6302], ["B", 0.7004, 0.1048, 0.8445], ["O", 0.7531, 0.0209, 0.9137], ["O", 0.5088, 0.2909, 0.7237], ["B", 0.9531, 0.2091, 0.8287], ["O", 0.6099, 0.9569, 0.7369], ["O", 0.752, 0.5793, 0.8472], ["O", 0.9201, 0.2224, 0.7996], ["B", 0.3859, 0.6142, 0.7024], ["O", 0.1674, 0.817, 0.6311], ["O", 0.1489, 0.9278, 0.8423], ["B", 0.5073, 0.1644, 0.9558], ["O", 0.9462, 0.799, 0.813], ["O", 0.3618, 0.5126, 0.7233], ["B", 0.9189, 0.3109, 0.9503], ["B", 0.8625, 0.5526, 0.8511], ["O", 0.3195, 0.4832, 0.8241], ["O", 0.7904, 0.6169, 0.6291], ["B", 0.6148, 0.9479, 0.6427], ["B", 0.2903, 0.6275, 0.6559], ["O", 0.987, 0.9478, 0.7006], ["Dy", 0.8891, 0.8568, 0.9279], ["O", 0.8146, 0.6919, 0.7], ["O", 0.0141, 0.007, 0.9648], ["O", 0.5004, 0.0307, 0.9653], ["Dy", 0.1887, 0.1764, 0.9382], ["O", 0.2558, 0.7154, 0.8387], ["O", 0.5131, 0.5359, 0.9644], ["O", 0.6814, 0.3545, 0.6294], ["O", 0.4663, 0.7366, 0.8927], ["O", 0.2957, 0.8368, 0.923], ["B", 0.4707, 0.8518, 0.7306], ["B", 0.2546, 0.3738, 0.7255], ["Dy", 0.5444, 0.9734, 0.8998], ["O", 0.3236, 0.7073, 0.9633], ["O", 0.7815, 0.4953, 0.6719], ["O", 0.0522, 0.503, 0.8167], ["O", 0.977, 0.4481, 0.9628], ["B", 0.8041, 0.1567, 0.6604], ["B", 0.7811, 0.2122, 0.7946], ["O", 0.1042, 0.7348, 0.7438], ["Dy", 0.4644, 0.7307, 0.8414], ["O", 0.6006, 0.9545, 0.8519]]}, "definitions": "The barrier for holes is the channel's valence edge less the insulator's, and that for electrons is the insulator's conduction edge less the channel's. By our own rule, the glass's valence edge passes over one filled level for every 20 anions, which in oxides usually puts it 0.2 to 0.7 eV under the highest, and with nitrogen can put it further. Its conduction edge passes over up to as many empty levels that are spread over fewer than ten atoms.", "run_times": ["r²SCAN and HSE06 on the channel's crystal in our DFT code (8 atoms): 8 s on 16 vCPUs (Intel Xeon).", "melt, quench and vibrations of the glass with PET-MAD, 6 runs (125 atoms): 2,394 to 2,657 s each on 4 vCPUs (AMD EPYC).", "r²SCAN relaxation of the glass in our DFT code, 6 runs (125 atoms): 428 to 557 s each on 16 vCPUs (AMD EPYC, Intel Xeon).", "levels of the glass in our DFT code, once with HSE06 and twice with dielectric-dependent PBE0, 6 runs (125 atoms): 253 to 632 s each on 16 vCPUs (AMD EPYC, Intel Xeon).", "melt and quench of the insulator on the channel with PET-MAD, 10 runs (295 atoms): 1,075 to 2,042 s each on 16 vCPUs (AMD EPYC, Intel Xeon).", "r²SCAN relaxation of the stack in our DFT code, 10 runs (391 atoms): 254 to 559 s each on 16 vCPUs (AMD EPYC, Intel Xeon)."]}